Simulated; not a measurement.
{"formula": "Ti3SiC2", "space_group": "P6_3/mmc", "property": "the elastic constants, and the bulk, shear and Young's moduli", "method": {"name": "small strains, starting from the crystal as relaxed in revPBE+D3", "program": "our DFT code", "run_in": "revPBE+D3", "as_run": ["Our DFT code strained the relaxed crystal, in revPBE+D3."], "in_general": "The cell is strained slightly along each independent direction, its atoms are relaxed, and the elastic constants are read from the stresses, in the ground state's own method and magnetic order. The moduli are Hill's means for a dense polycrystal at 0 K. They say how a perfect crystal gives at first, and nothing of when it yields or breaks. Our DFT code, VASP or ABINIT gives the forces and stresses, and our own scripts fit the constants to them. Outside our DFT code they also relax the atoms, and they correct VASP's stress for its cutoff."}, "notes": ["Our DFT code strained the relaxed crystal, in revPBE+D3."], "values": {"bulk_modulus_in_GPa": 206, "shear_modulus_in_GPa": 161, "Young's_modulus_in_GPa": 383}, "structure": {"cell": {"a": 3.017, "c": 17.431}, "sites": [["Ti", "2a", 0, 0, 0], ["Ti", "4f", "1/3", "2/3", 0.1361], ["Si", "2b", 0, 0, 0.25], ["C", "4f", "1/3", "2/3", 0.5725]], "relaxed_in": "revPBE+D3", "starting_structure": "a measured one from the Crystallography Open Database"}, "notes_on_the_results": {"notes": ["Elastic constants in GPa (atoms relaxed under strains of about 2%, x along a and y in the plane of a and b): C₁₁ = 399, C₁₂ = 93.3, C₁₃ = 118, C₃₃ = 396, C₄₄ = 185.", "A polycrystal, by Hill's mean: bulk modulus 206 GPa, shear modulus 161 GPa, Young's modulus 383 GPa, Poisson's ratio 0.19."]}, "run_times": {"this_calculation": ["Our DFT code, revPBE+D3 relaxation in a fixed cell for the elastic constants, 4 runs (12 atoms, 1,936 k-points): from 21 s (4 steps) to 62 s (5 steps) on 16 vCPUs, summing to 2.9 min."]}}